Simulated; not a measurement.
{"formula": "Cu2MgTe3", "space_group": "P2_1/m", "property": "orbital make-up of the electronic states", "method": {"name": "r²SCAN+rVV10, with Löwdin's projections of the states", "program": "our DFT code", "known_error": "In our tests on 61 crystals, our DFT code and VASP agreed within 0.05 eV on a centre and 1 point on a share nine times in ten, but another choice of orbitals often changes a share by 10 to 60% of itself, and typically moves a centre by 0.1 eV, or by 0.3 for an early metal's d and 0.7 for a metal's p."}, "notes": ["Our DFT code projects the states on free atoms' orbitals, made orthogonal by Löwdin's method, and our own script averages over energy, so counts and shares are approximate.", "A shell's centre is the mean energy of the middle 80% of its filled states, over all its element's atoms, and its marks are the means around their 10% and 90% points. Its count includes its share of the bonds, so a formally empty shell has one too.", "Energies are from the Fermi level, and states are counted down to −12 eV, or −17 for Te 5s and Te 5p. A shell may have gaps between its marks, so its centre is a mean and needn't be a level. Weight in a distant band can pull a mark far out, and the centre too.", "Densities of states are of both spins, and are converged to about 5%, except beside narrow peaks and in dips. Those at the Fermi level are averaged over about 0.1 eV, so beside a steep edge they take in its tail.", "The rest of the states lies in shells that aren't named, such as most elements' outer s, or in no orbital, as between the atoms. Most metals' empty p shells aren't projected on, so their neighbours' counts and shares take in part of that weight.", "These states are calculated without spin–orbit coupling, which would split Te 5p."], "values": {"filled_shells": {"Cu 3d": {"electrons_per_atom": 9.8, "centre_eV": -2.7, "lower_mark_eV": -3.9, "upper_mark_eV": -1.4}, "Te 5s": {"electrons_per_atom": 1.9, "centre_eV": -11.25, "lower_mark_eV": -12.3, "upper_mark_eV": -6.7}, "Te 5p": {"electrons_per_atom": 4.6, "centre_eV": -2.86, "lower_mark_eV": -5.2, "upper_mark_eV": -0.6}}, "states_at_the_fermi_level_per_eV_per_atom": 0.26, "mean_states_per_eV_per_atom_in_ranges_from_the_fermi_level": {"−1.5 to 0 eV": 0.74, "−0.3 to 0 eV": 0.41, "0 to 0.3 eV": 0.17, "0 to 1.5 eV": 0.15}, "shares_at_the_fermi_level_percent": {"Te 5p": 75, "Cu 3d": 18, "Te 5s": 2, "the rest": 5}, "states_at_the_fermi_level_per_eV_per_atom_of_its_element": {"Cu 3d": 0.14, "Te 5s": 0.01, "Te 5p": 0.39}}, "structure": {"cell": {"a": 8.148, "b": 3.348, "c": 11.183, "beta": 103.57}, "sites": [["Cu", "2e", -0.0043, 0.25, 0.0863], ["Cu", "2e", 0.4032, 0.25, 0.4252], ["Mg", "2e", 0.7272, 0.25, 0.8012], ["Te", "2e", 0.0755, 0.25, 0.3273], ["Te", "2e", 0.2632, 0.25, 0.9827], ["Te", "2e", 0.3969, 0.25, 0.6596]], "relaxed_in": "r²SCAN+rVV10", "starting_structure": "a calculated one from the Alexandria database"}, "ground_state": {"method": "r²SCAN+rVV10", "program": "our DFT code", "energy_above_hull_meV_per_atom": 111, "magnetic_order": "none"}, "notes_on_the_results": {"notes": ["Within 1.5 eV of the Fermi level the density of states, per eV and atom and averaged over about 0.1 eV, is highest (1.12) at −1.15 eV. Within 1.5 eV of the Fermi level it is lowest (0.13) at +1.20 eV."]}, "run_times": {"this_property": ["Our DFT code, r²SCAN+rVV10 single point with density of states (12 atoms, 220 k-points, 1,080-point k-mesh for the density of states): 92 s on 16 vCPUs (Intel Xeon)."]}}